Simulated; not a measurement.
{"formula": "Sr2InUO6", "space_group": "P2_1/c", "property": "magnetic ordering temperature, exchange couplings and magnons", "method": {"name": "r²SCAN+U (U = 1 eV on uranium) fit to collinear orders' energies, with a classical Monte Carlo", "program": "The DFT code and UppASD 6.0.2", "known_error": "Our tests had too few crystals with such spins to give its error."}, "notes": ["These values belong to the calculated collinear order, which may well not be the real one, and another order would have others.", "The couplings are from the energies of collinear orders, with the relaxed crystal held. 17 runs were made, in cells of up to 40 atoms. The k-meshes have 16 to 36 points.", "The Curie–Weiss temperature is much rougher than an ordering temperature, and can have the wrong sign where couplings compete.", "With the same couplings, quantum spins S would have mean-field and Curie–Weiss temperatures (S + 1)/S times as large as these classical ones.", "With a U the couplings and magnons may still be too strong. Classical spins order too low, which can hide that in the temperature.", "The remaining notes are on the crystal's structure and ground state.", "The ground state's moments on uranium are the spins alone, without the orbital moments that spin–orbit coupling brings. The real moments on uranium, and their order, may be quite different, or they may vanish.", "In our tests on UO₂, CeO₂ and CeF₃, the gap in r²SCAN+U was about 1 to 3 eV too narrow (against the measured gaps in Chen and Kaltsoyannis, J. Phys. Chem. C 126, 11426, 2022; Lukens et al., Chemical Science, 2023; and Itoh et al., Journal of Luminescence, 2009).", "With spin–orbit coupling a gap in r²SCAN+U is usually too narrow, so it needn't be nearer the real one than the gap without.", "r²SCAN+U can choose the wrong magnetic order, or give one to a crystal that really has none."], "caution": "Some of these results are doubtful; see the notes after them.", "structure": {"cell": {"a": 5.883, "b": 5.985, "c": 10.207, "beta": 124.99}, "sites": [["Sr", "4e", 0.2388, 0.0417, 0.749], ["In", "2a", 0, 0, 0], ["U", "2d", 0.5, 0, 0.5], ["O", "4e", 0.1624, 0.2053, 0.4545], ["O", "4e", 0.2467, 0.7098, 0.4515], ["O", "4e", 0.3405, 0.0291, 0.2515]], "relaxed_in": "r²SCAN+U (U = 1 eV on uranium)", "starting_structure": "a calculated one from the Alexandria database"}, "values": {"neel_temperature_K": null}, "ground_state": {"method": "r²SCAN+U", "program": "dft", "energy_above_hull_meV_per_atom": 0, "magnetic_order": "antiferromagnetic", "kind_of_order_is_decided_in_this_method": false}, "notes_on_the_results": {"notes": ["Because of the f moments of U, none of the figures below is given as a value.", "They are fitted to E = −Σ J e·e over pairs of unit vectors, so a positive J favours parallel spins. There are 6 couplings, out to 8.4 Å, which take in those of longer bonds. The fit has no separate term for one bond within that reach, at 8.39 Å, so its coupling is either missing or taken in by others. The fit misses the energies by 0.00 meV per spin, where those energies span 0.47 meV per spin. The spins are U 1.0 μB, by the orders' net moments. Spin–orbit coupling is left out, and the functional describes the f moments of U badly, so what follows may be far from the truth. One of the orders lies 0.07 meV per spin below the calculated order.", "The chief couplings in meV, each with the first atom's number of such neighbours and how their spins lie: U–U −0.04 (2 at 5.88 Å, parallel), −0.06 (4 at 5.92 Å, opposed), −0.05 (4 at 5.92 Å, opposed), −0.09 (2 at 5.98 Å, parallel), 0.00 (2 at 8.36 Å, parallel), +0.01 (2 at 8.39 Å, parallel).", "All of one atom's couplings add up to: U +0.15 meV. In such a sum each counts as positive where it favours this order. In the model, parallel spins lie 0.40 meV per spin above this order, with the structure held.", "Cooled in UppASD, the model ends in another collinear order, 0.07 meV per spin below this order. That gain is 47.3% of the cooled state's energy. In that state the U–U pairs at 5.92 Å that are opposed in this order have a mean cosine of 0.00, and the U–U pairs at 5.98 Å that are parallel in this order have a mean cosine of −1.00.", "In a classical Monte Carlo (UppASD) the cooled state orders at 0.53 K, against 1.1 K in mean field. That state isn't the collinear order that was calculated. The Curie–Weiss temperature is −2.5 K for these classical spins.", "The remaining notes are on the crystal's structure and ground state.", "The magnetic order is undecided, since the lowest states are too close to rank with confidence.", "The gap depends on the order: in r²SCAN+U and on the same k-points, another state, with a net moment of 1.0 μB per formula unit, has a gap that is 0.11 eV narrower."]}, "run_times": {"this_property": ["r²SCAN+U single point, 16 runs (spin-polarised): from 17 s to 83 s (both of those: 40 atoms, 16 k-points) on 16 vCPUs, summing to 9.2 min.", "r²SCAN+U single point (20 atoms, 36 k-points, spin-polarised): 65 s on 4 vCPUs (Intel Xeon).", "UppASD, classical Heisenberg Monte Carlo temperature scan with the model's ground state (2 spins and 16 couplings per cell, supercells of some thousands of spins): 30 s on 16 vCPUs (AMD EPYC).", "Together these used 2.7 vCPU-hours."]}}